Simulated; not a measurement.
{"step": "AlH(CH3)2* → Al(CH3)2* + H*", "covered_by": "Cl*, 14 in the cell, or 10.0 a nm²", "face": "Al₃Ti(110)", "about": "Part of a network of reactions for the thermal atomic layer deposition of Al3Ti on itself. The slab was cut from the crystal at rev-vdW-DF2's lattice (a = 3.833, c = 8.610 Å), and is 8.1 Å thick, with its lowest 57% of atoms held and Al outermost. In rev-vdW-DF2 it had the lowest surface energy of 23 endings of 9 low-index faces that aren't polar, each in its smallest cell, at chemical potentials midway between those of the film's equilibria with its two neighbouring solids. In rev-vdW-DF2's tests of this slab with Cl, CO and an adatom, a finer k-mesh than the energies' moved an energy of adsorption by up to 0.03 eV (1.9%), a wider cell (where the site was the same) by 0.007 eV (0.5%), and more held layers by 0.07 eV (4.5%), where the percentages are of those energies' mean size.", "method": "Plane-wave PAW DFT in our DFT code. rev-vdW-DF2 made the structures and vibrations, from starts that learned potentials proposed, and r²SCAN+rVV10, optB88-vdW and RPBE are single points on those structures. optB88-vdW is close kin to rev-vdW-DF2, so their agreement shows little. RPBE has no dispersion, so it binds large fragments too weakly, to the slab and to each other. A star marks what is adsorbed. Energies are electronic, with no zero-point energy unless they say so. PET-MAD ran with D3 dispersion. The slab is Al66Ti18, with its lowest 48 atoms held, in a cell of 1.40 nm² by 27.5 Å, with a dipole correction. Its k-mesh is 2×2 shifted for structures and 3×3 shifted for energies, which are extrapolated from a Gaussian smearing of 0.2 eV. Each energy had a search for lower electronic states. rev-vdW-DF2's also tested for a magnet, and the other methods have spin only where it found one. In a bond or a structure the slab's atoms are marked (s) and the layer's (l), and z is from the slab's highest atom under the layer alone. Atoms count as bonded within 1.22 times the sum of their covalent radii plus 0.1 Å, and hollows of different stacking aren't told apart. Wavenumbers are with the slab held still, so by the reduced mass the stretch of a bond to one of its atoms is too low, by up to about half where that atom is much the lighter. The layer is held still too, so the stretch of a heavy atom's bond to one of its light atoms can be several times too low. The layer's copies are spectators, and whatever the equation names is added to them. Every structure has that same count, which stay whole on the slab but are arranged anew, and its energy is taken against the layer alone, as its own search arranged it, which needn't be the lowest way. What is added can squeeze the spectators into the rest of a small cell, which can cost more than on a wide face at this coverage. Only a metal atom that is added, bare or in a complex, may bond to spectators, and not if one of its ligands is their like. Any other bond to one counts as another species, and so as another step. Whether such a layer would form, or last at a process's temperature, isn't tested here. Each reactant and product is at its lowest found, in a cell of its own with the whole layer. But AlH(CH3)2* was sought by landing the free molecule, so a lower form may lie behind a barrier. A path may pass through such a form, and the values still count from the given one.", "the_layer_alone_in_rev-vdW-DF2": {"copies_by_their_bonds": {"Cl to 2 Al": 10, "Cl to 2 Al and 1 Ti": 4}, "it_rebuilds_the_face": "It moves atoms of the slab by up to about 1.5 Å."}, "search": "The learned potential PET-MAD began 18 scans and 40 guesses with the bonds half made, tried tops in 112 further arrangements of the spectators, and refined the lowest. Another search began from a low pose of AlH(CH3)2* that DFT had relaxed, and DFT also tried pulling that apart. DFT tried only the lowest few paths, and a lower one may exist. Moves between sites, of the spectators too, are taken to be faster than the step.", "known_errors": ["Against 15 barriers of small molecules on Ru, Rh, Ir and NiAl, derived from measurements (three are those of functionals that match molecular beams, one of them RPBE), the mean absolute error was 0.41 eV (46% of the mean size) in rev-vdW-DF2, 0.50 (55%) in r²SCAN+rVV10, 0.35 (39%) in optB88-vdW and 0.16 (18%) in RPBE. On average rev-vdW-DF2 put the 7 from the gas 0.56 eV (77%) too low, the 5 splittings on the surface 0.29 eV (31%) too low and the 3 recombinations 0.28 eV (22%) too high. In rev-vdW-DF2, 29 differences between them of over 0.2 eV (0.87 on average) were 58% off, and 86% had the right sign. So rev-vdW-DF2 missed our pass mark (0.2 eV and 25%, with differences under 50% off and 85% right in sign). RPBE met it. Trends between faces are barely tested. No measured case had a halogen, a precursor or a large ligand, or was on Mo or a silicide.", "In all 26 whole reactions that were checked against tabulated enthalpies (of metal halides, carbonyls and RuO₄), all four methods put the way from the gaseous precursor to the film too far uphill, by a mean 1.6 to 1.9 eV a molecule (47% to 57% of the mean size). Their spread doesn't show this error, and how it's shared among the steps is unknown.", "That check is of clean faces. Among spectators only two values were checked, water's binding among O on Ru and CO's barrier to burning among O on Rh (with 0.44 of a layer, against the measured 0.5), and the mean absolute error was 0.18 eV (20% of the mean size) in rev-vdW-DF2, 0.33 (37%) in r²SCAN+rVV10, 0.18 (21%) in optB88-vdW and 0.27 (30%) in RPBE. These are too few for a pass.", "A lower arrangement may exist. A fragment that is no step's reactant has seldom had such a start.", "Of 161 random states and tops on covered faces, a search twice as long from another seed found one lower by over 0.1 eV for 29 (18%), by 1.12 eV at most, and only a higher one for 25. It found one for 1 of the 2 that had none.", "In 14 random cases with no spin in the narrower cells, VASP's r²SCAN+rVV10 gave the saddles' heights over their two ends within 0.008 eV of this program's on average (1.0% of their mean size), and 0.04 eV at worst."], "outcome": "The top is a saddle that was converged on DFT's forces, with a negative curvature along its mode. DFT relaxations from its two sides gave the structures before and after it. Those could stop at 0.05 eV/Å, so either may be a shelf and no true minimum.", "top_above_the_reactants_eV": {"covered": {"rev-vdW-DF2": 0.41, "r²SCAN+rVV10": 0.58, "optB88-vdW": 0.41, "RPBE": 0.25, "range": "0.33 eV, 80% of their mean size (0.17 eV without RPBE)"}, "clean": {"rev-vdW-DF2": 0.39, "r²SCAN+rVV10": 0.47, "optB88-vdW": 0.39, "RPBE": 0.39}}, "top_above_the_free_molecule_eV": {"covered": {"rev-vdW-DF2": -0.96, "r²SCAN+rVV10": -0.84, "optB88-vdW": -1.2, "RPBE": -0.18, "range": "1.02 eV, 128% of their mean size (0.36 eV without RPBE)", "signs": "agree"}, "clean": {"rev-vdW-DF2": -1.1, "r²SCAN+rVV10": -1.23, "optB88-vdW": -1.05, "RPBE": -0.42}}, "top_above_the_products_eV": {"covered": {"r²SCAN+rVV10": 1.18, "optB88-vdW": 0.8, "RPBE": 1.02}}, "reaction_energy_eV": {"covered": {"r²SCAN+rVV10": -0.6, "optB88-vdW": -0.39, "RPBE": -0.77, "signs": "agree"}}, "rise_of_the_top_from_the_clean_face_eV": {"rev-vdW-DF2": 0.14, "r²SCAN+rVV10": 0.39, "optB88-vdW": -0.16, "RPBE": 0.25, "range": "0.55 eV, 234% of their mean size (0.55 eV without RPBE)", "signs": "differ"}, "rates": {"about": "By transition-state theory, at kT/h over the highest in free energy of the top and the two sides, with no tunnelling, diffusion or count of equivalent paths. Where two fragments meet, a constant is per site, and is to be multiplied by both coverages. The adsorbate's atoms vibrate harmonically on a rigid slab, with imaginary modes and those under 50 cm⁻¹ raised to that, which understates the entropy of what is loosely bound. They leave out the layer's own vibrations and the entropy of its arrangements.", "°C": [200, 300, 400], "forward": {"rev-vdW-DF2_zero_point_change_to_the_top_eV": -0.01, "rev-vdW-DF2_prefactor_over_the_top_at_300_°C_per_s": "1.1e+12", "log10_rate_constant_per_s": {"rev-vdW-DF2": [7.8, 8.5, 9.1], "r²SCAN+rVV10": [6.0, 7.1, 7.8], "optB88-vdW": [7.9, 8.6, 9.1], "RPBE": [9.5, 10.0, 10.3], "range": [3.5, 2.9, 2.5], "range_without_RPBE": [1.9, 1.5, 1.3]}}, "backward": {"rev-vdW-DF2_zero_point_change_to_the_top_eV": -0.02, "rev-vdW-DF2_prefactor_over_the_top_at_300_°C_per_s": "6.4e+11", "log10_rate_constant_per_s": {"rev-vdW-DF2": [2.0, 3.7, 4.9], "r²SCAN+rVV10": [-0.6, 1.5, 3.1], "optB88-vdW": [3.5, 4.9, 5.9], "RPBE": [1.1, 3.0, 4.3], "range": [4.1, 3.4, 2.8], "range_without_RPBE": [4.1, 3.4, 2.8]}}, "from_the_gas": {"about": "Of an ideal gas that is trapped at every collision, and then either leaves or takes this step, on 15 sites a nm². It assumes a free way to where the path begins, which may be a ready hole in the layer, so the real chance may be orders of magnitude lower.", "collisions_per_site_and_s_at_10_Pa": [11000.0, 9600.0, 8900.0], "log10_chance_per_collision_if_the_way_in_is_free": {"rev-vdW-DF2": [0.0, 0.0, -0.1], "r²SCAN+rVV10": [0.0, -0.1, -0.4], "optB88-vdW": [0.0, 0.0, 0.0], "RPBE": [-5.0, -5.1, -5.2], "range": [5.0, 5.1, 5.2], "range_without_RPBE": [0.0, 0.1, 0.4]}}}, "in_rev-vdW-DF2": {"apart": {"AlH(CH3)2*": "H to 1 Al; Al to a spectator's Cl", "Al(CH3)2*": "it lies clear of the slab; Al to a spectator's Cl (×2)", "H*": "H to 2 Al and 1 Ti"}, "along_the_path": {"before": {"eV_against_the_top_on_the_structures_mesh": -0.02, "parting_Al1–H10_Å": 1.85, "bonded": "Al to 1 Al; H to 1 Al; Al to a spectator's Cl (×2)"}, "top": {"eV_against_the_top_on_the_structures_mesh": 0.0, "parting_Al1–H10_Å": 2.02, "bonded": "H to 1 Al; Al to a spectator's Cl (×2)"}, "after": {"eV_against_the_top_on_the_structures_mesh": -0.32, "parting_Al1–H10_Å": 3.29, "bonded": "H to 2 Al; Al to a spectator's Cl (×2)"}}, "at_the_top": {"bonds_to_the_slab_Å": {"H10–Al(s)": [1.74]}, "own_bonds_Å": {"Al1–C2": 1.96, "Al1–C6": 1.95, "Al1–H10": 2.02}, "bader_charge_e": 0.05, "bader_charges_e": {"Al1": 2.25, "C2": -0.7, "C6": -0.71}, "work_function_eV": {"the_layer_alone": 5.12, "with_it": 4.98}, "wavenumbers_cm-1": "71 103 115 130 146 150 161 178 197 555 596 646 694 695 702 784 842 1183 1189 1381 1396 1401 1401 1406 2928 2933 3000 3007 3020 3030", "to_the_nearest_spectators_Å": ["Al1–Cl(l) 2.46", "Al1–Cl(l) 2.55", "H4–Cl(l) 3.10"], "structure_Å": "Al1 0.00 0.00 2.95; C2 0.40 1.80 3.59; H3 -0.43 2.15 4.23; H4 0.53 2.54 2.79; H5 1.32 1.81 4.20; C6 -0.37 -1.59 4.02; H7 -0.69 -1.25 5.01; H8 -1.17 -2.22 3.61; H9 0.52 -2.23 4.15; H10 -0.04 -0.67 1.05; Al(s) -1.33 -0.04 0.05; Cl(l) -2.23 0.57 2.08; Cl(l) 2.38 -0.33 2.10; Cl(l) 2.61 4.04 1.04"}}, "notes": ["AlH(CH3)2* is bound differently on the clean face (Al to 2 Al and 1 Ti; C to 1 Al; H to 1 Al), so the two faces' values are of unlike states.", "The two faces' tops are bound in unlike ways, so their difference includes a change of path."], "doubts": ["The barrier to getting through the layer from the gas has no estimate here, and may be what limits this step.", "Some of these results are doubtful; see the notes after them."], "notes_on_the_results": {"doubts": ["AlH(CH3)2*, with the layer, moves an atom of the slab by about 2.03 Å, so it doesn't simply lie on the face as that was cut.", "In rev-vdW-DF2 1 of 5 starts of AlH(CH3)2* didn't stay as they were. The lowest of those moved an atom of the surface by 2.1 Å, 0.00 eV above the given state.", "In rev-vdW-DF2 2 of 6 starts of AlH(CH3)2* on the clean face didn't stay as they were. The lowest of those became AlH(CH3)* + CH3*, 0.03 eV below the given state, which may be short-lived.", "Al(CH3)2*, with the layer, moves an atom of the slab by about 1.68 Å, so it doesn't simply lie on the face as that was cut.", "In rev-vdW-DF2 4 of 5 starts of Al(CH3)2* didn't stay as they were. The lowest of those moved an atom of the surface by 2.2 Å, 0.15 eV below the given state, which may be short-lived.", "H*, with the layer, moves an atom of the slab by about 1.53 Å, so it doesn't simply lie on the face as that was cut.", "In rev-vdW-DF2 2 of 5 starts of H* didn't stay as they were. The lowest of those moved an atom of the surface by 2.3 Å, 0.02 eV above the given state.", "On a rigid slab the saddle has no imaginary mode, so its lowest one is left out of the rates.", "The top, with the layer, moves an atom of the slab by about 2.07 Å, so it doesn't simply lie on the face as that was cut."]}, "run_times": ["a search for a fragment's layers with the learned potential PET-MAD (108 atoms): 3,457 s on 16 vCPUs (AMD EPYC).", "anneals by molecular dynamics, and relaxations with a learned potential, and not DFT (98 atoms): 117 s on one shared H100.", "relaxations with a learned potential, and not DFT (98 atoms): 2 s on one shared H100.", "rev-vdW-DF2 relaxation of a slab in our DFT code, 3 runs (98 atoms): 88 to 114 s each on 16 vCPUs (AMD EPYC).", "rev-vdW-DF2 single point on a slab in our DFT code, with a search for lower electronic states, 4 runs (98 to 108 atoms): 44 to 369 s each on 16 vCPUs (AMD EPYC, Intel Xeon).", "a search for a fragment's poses with the learned potential PET-MAD (94 atoms): 1,845 s on 16 vCPUs (Intel Xeon).", "a search for a step's saddles with the learned potential PET-MAD, 3 runs (94 to 108 atoms): 968 to 2,179 s each on 16 vCPUs (AMD EPYC, Intel Xeon).", "a search for a fragment's poses among spectators with the learned potential PET-MAD (108 atoms): 1,612 s on 16 vCPUs (Intel Xeon).", "rev-vdW-DF2 search for a saddle and its ends in our DFT code, with the learned potential PET-MAD choosing the steps, 3 runs (108 atoms): 1,346 to 1,786 s each on 16 vCPUs (Intel Xeon).", "r²SCAN+rVV10 single point on a slab in our DFT code, with a search for lower electronic states, 2 runs (98 to 108 atoms): 136 to 275 s each on 16 vCPUs (AMD EPYC, Intel Xeon).", "optB88-vdW single point on a slab in our DFT code, with a search for lower electronic states, 2 runs (98 to 108 atoms): 65 to 82 s each on 16 vCPUs (Intel Xeon).", "RPBE single point on a slab in our DFT code, with a search for lower electronic states, 2 runs (98 to 108 atoms): 48 to 65 s each on 16 vCPUs (Intel Xeon).", "rev-vdW-DF2 force constants of an adsorbate by finite differences in our DFT code, 2 runs (108 atoms): 765 to 767 s each on 16 vCPUs (Intel Xeon)."]}